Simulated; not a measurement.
{"formula": "Y6AuP2Se3", "space_group": "C2/m", "property": "plasma frequency and Fermi velocity", "method": {"name": "r²SCAN", "program": "The DFT code and BoltzTraP2 26.3.1", "known_error": "In our tests on 28 metals, its plasma frequencies missed the measured ones by 13% in the median and were mostly too high, most of all in the magnets Fe and FeSn, at 1.7 and 2.6 times the measured."}, "notes": ["BoltzTraP2 interpolated the bands from 1453 irreducible k-points. The sums over the Fermi surface are at 300 K, without spin–orbit coupling. The plasma frequency is Drude's, unscreened. All electrons are taken to have one mean free path λ, which isn't calculated. Correlations that make electrons heavier are left out."], "structure": {"cell": {"a": 17.854, "b": 4.028, "c": 8.251, "beta": 103.69}, "sites": [["Y", "4i", 0.1668, 0, 0.0969], ["Y", "4i", 0.1721, 0, 0.5724], ["Y", "4i", 0.4954, 0, 0.7499], ["Au", "2a", 0, 0, 0], ["P", "4i", 0.3326, 0, 0.6642], ["Se", "2c", 0, 0, 0.5], ["Se", "4i", 0.3322, 0, 0.1687]], "relaxed_in": "r²SCAN", "starting_structure": "a calculated one from the Alexandria database"}, "values": {"plasma_frequency_eV": 2.36, "rms_fermi_velocity_1e5_m_per_s": 3.21, "resistivity_times_mean_free_path_1e-16_ohm_m2": 32.2, "lowest_plasma_frequency_eV": 1.7, "highest_plasma_frequency_eV": 2.69, "resistivity_times_mean_free_path_along_best_axis_1e-16_ohm_m2": 26.2, "resistivity_times_mean_free_path_along_worst_axis_1e-16_ohm_m2": 47.7}, "ground_state": {"method": "r²SCAN", "program": "dft", "energy_above_hull_meV_per_atom": 41, "magnetic_order": "none"}, "notes_on_the_results": {"notes": ["The plasma frequency is 2.69 eV at 5° from c, 2.55 along b and 1.70 at 5° from the normal to the bc plane, with a root mean square of 2.36. On their own k-mesh, these sums have 0.50 states per eV and atom at the Fermi level.", "The resistivity times λ is 26.2 × 10⁻¹⁶ Ω m² at 6° from c, 29.4 along b and 47.7 at 6° from the normal to the bc plane, with a harmonic mean of 32.2."]}, "run_times": {"this_property": ["r²SCAN single point with band energies, 7 runs (12 atoms, 160 k-points): from 14 s (bands at 85 k-points) to 52 s (bands at 1,453 k-points) on 16 vCPUs (AMD EPYC), summing to 2.9 min.", "BoltzTraP2, band interpolation and Boltzmann transport, 4 runs (12 atoms, 5 bands): from 3 s (85 irreducible k-points) to 9 s (1,453 irreducible k-points) on 4 vCPUs (AMD EPYC), summing to 19 s.", "Together these used 48 vCPU-minutes."]}}